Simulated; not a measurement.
{"material": "β-Al₀.₇₅Ga₁.₂₅O₃/β-Al₁.₂₅In₀.₂₅Ga₀.₅O₃ on β-Al₀.₇₅Ga₁.₂₅O₃(−201)", "family": "junctions of β-Ga₂O₃'s alloys", "design": {"substrate": "beta-Al0.75Ga1.25O3", "face": "-201", "first": "beta-Al0.75Ga1.25O3", "second": "beta-Al1.25In0.25Ga0.5O3"}, "junction": "β-Al₀.₇₅Ga₁.₂₅O₃/β-Al₁.₂₅In₀.₂₅Ga₀.₅O₃ on β-Al₀.₇₅Ga₁.₂₅O₃(−201)", "structure": "β-gallia", "substrate": "β-Al₀.₇₅Ga₁.₂₅O₃", "face": "(−201)", "method": {"program": "dft", "version": "0.2.0 for most permittivities and relaxations of superlattices", "settings": "PAW at 520 eV. Each layer is relaxed in r²SCAN as a strained bulk crystal. Its band edges are those of a dielectric-dependent hybrid, which is PBE0 with its share of exact exchange set once to the inverse of the layer's electronic permittivity in r²SCAN. r²SCAN adds the shifts from a finer k-mesh and from spin–orbit coupling. The potentials at the atoms of an r²SCAN superlattice line up the two layers, whose middles are held while the interfaces relax, and the barriers are the mean of its two interfaces'."}, "check_against_measurements": {"summary": "The barrier for electrons was compared with 10 measured junctions of β-(Al,Ga)₂O₃ on β-Ga₂O₃ (Bhuiyan et al., 2020, 2021 and 2023; Wakabayashi et al., 2018), each a valence offset from photoemission plus measured gaps, with up to 52% Al, which was rounded to eighths. Its mean error was 0.07 eV in a value and 0.12 eV in a change between two junctions, but nine of the ten come from one laboratory and are uncertain by 0.15 to 0.2 eV, and four are on (100), which isn't offered here since its calculated value depends by up to 0.2 eV on where the alloy's cell is cut. The barrier for holes, on which the type of alignment rests, failed its check, and the face's effect, alloys with In or more Al, other substrates and the gaps are unchecked.", "properties": {"barrier for electrons": {"bar": "met", "least_change_taken_as_resolved": "0.2 eV"}}, "failed": {"barrier for holes": "an error in a change of 0.133 eV, against a bar of 0.06 and 0.125 for predicting no change"}}, "warnings": "An alloy is one small ordered cell, the interfaces are undoped, and the atoms don't vibrate. Whether a layer could be grown, or would relax its strain, separate or take another structure, is untested.", "definitions": "The barrier for electrons is the second layer's conduction edge less the first's, and that for holes is the first's valence edge less the second's. Of the four methods, the last is the result, and the only one that the check against measurements speaks of. The substrate only sets the lattice in the plane. Strain is positive under tension, against a lattice that in an alloy is interpolated linearly between calculated ones.", "barriers_from_the_first_layer_into_the_second_eV": {"r²SCAN": {"electrons": 0.164, "holes": -0.157}, "HSE06": {"electrons": 0.116, "holes": -0.142}, "dielectric-dependent hybrid": {"electrons": 0.154, "holes": -0.048}, "that hybrid with spin–orbit coupling": {"electrons": 0.154, "holes": -0.048}}, "calculated_alignment": "between straddling and staggered, as one barrier is under 0.1 eV", "layers": [{"material": "β-Al₀.₇₅Ga₁.₂₅O₃", "is_an_ordered_model_of_an_alloy": true, "strains_along_the_cell_vectors_in_the_plane_percent": [0.0, 0.0], "principal_strains_in_the_plane_percent": [-0.0, 0.0], "strain_along_the_growth_percent": -0.1, "mean_bonds_A": {"Al–O": 1.936, "Ga–O": 1.988, "Ga–O in tetrahedra": 1.843}, "electronic_permittivity_r2scan": 3.45, "share_of_exact_exchange": 0.29, "orbitals_of_the_edges_r2scan": {"valence": {"O 2p": 0.985, "Ga 4p": 0.005}, "conduction": {"O 2s": 0.309, "O 2p": 0.052, "Al 3s": 0.131, "Ga 4s": 0.496, "Ga 4p": 0.011}}, "gap_eV": {"r²SCAN": 3.66, "HSE06": 4.795, "dielectric-dependent hybrid": 5.946, "that hybrid with spin–orbit coupling": 5.946}, "structure_before_relaxing_A": {"symbols": ["O", "O", "O", "O", "O", "O", "O", "O", "O", "O", "O", "O", "Al", "Al", "Al", "Ga", "Ga", "Ga", "Ga", "Ga"], "cell": [[14.530355, 0.0, 0.0], [0.0, 2.991, 0.0], [3.385299, 0.0, 4.632968]], "positions": [[3.248361, 0.0, 1.005354], [10.513539, 1.4955, 1.005354], [12.877612, 0.0, 1.019253], [5.612435, 1.4955, 1.019253], [8.104161, 0.0, 1.227737], [15.369338, 1.4955, 1.227737], [9.811494, 0.0, 3.405232], [2.546316, 1.4955, 3.405232], [5.038042, 0.0, 3.613715], [12.30322, 1.4955, 3.613715], [14.667293, 0.0, 3.627614], [7.402115, 1.4955, 3.627614], [4.960633, 0.0, 0.027798], [12.22581, 1.4955, 0.027798], [12.955022, 0.0, 4.60517], [5.689844, 1.4955, 4.60517], [14.525964, 0.0, 1.783693], [7.260786, 1.4955, 1.783693], [3.389691, 0.0, 2.849275], [10.654869, 1.4955, 2.849275]]}, "structure_after_relaxing_A": {"symbols": ["O", "O", "O", "O", "O", "O", "O", "O", "O", "O", "O", "O", "Al", "Al", "Al", "Ga", "Ga", "Ga", "Ga", "Ga"], "cell": [[14.530355, 0.0, 0.0], [0.0, 2.991, 0.0], [3.400521, 0.0, 4.628432]], "positions": [[3.30967, 0.0, 0.994753], [10.526318, 1.4955, 0.982603], [12.834397, -0.0, 0.978918], [5.634833, 1.4955, 0.960119], [8.169045, 0.0, 1.182758], [15.360986, 1.4955, 1.227506], [9.8053, -0.0, 3.434029], [2.484956, 1.4955, 3.448202], [5.045554, 0.0, 3.590169], [12.34493, 1.4955, 3.650314], [14.651813, -0.0, 3.663766], [7.463234, 1.4955, 3.630323], [4.983233, 0.0, 0.006579], [12.187072, 1.4955, 0.017286], [12.986384, 0.0, 4.624654], [5.713188, 1.4955, 4.613588], [14.468438, -0.0, 1.803399], [7.278857, 1.4955, 1.768512], [3.368653, -0.0, 2.856913], [10.691898, 1.4955, 2.849924]]}}, {"material": "β-Al₁.₂₅In₀.₂₅Ga₀.₅O₃", "is_an_ordered_model_of_an_alloy": true, "strains_along_the_cell_vectors_in_the_plane_percent": [-0.82, -0.47], "principal_strains_in_the_plane_percent": [-0.82, -0.47], "strain_along_the_growth_percent": 0.57, "mean_bonds_A": {"In–O": 2.121, "Al–O": 1.944, "Al–O in tetrahedra": 1.779, "Ga–O in tetrahedra": 1.834}, "electronic_permittivity_r2scan": 3.3, "share_of_exact_exchange": 0.303, "orbitals_of_the_edges_r2scan": {"valence": {"O 2p": 0.977, "Al 3p": 0.013}, "conduction": {"O 2s": 0.278, "O 2p": 0.117, "In 5s": 0.177, "In 5p": 0.008, "Al 3s": 0.15, "Al 3p": 0.015, "Ga 4s": 0.251}}, "gap_eV": {"r²SCAN": 3.668, "HSE06": 4.768, "dielectric-dependent hybrid": 6.052, "that hybrid with spin–orbit coupling": 6.052}, "structure_before_relaxing_A": {"symbols": ["O", "O", "O", "O", "O", "O", "O", "O", "O", "O", "O", "O", "In", "Al", "Al", "Al", "Al", "Ga", "Al", "Ga"], "cell": [[14.530355, 0.0, 0.0], [0.0, 2.991, 0.0], [3.405266, 0.0, 4.652244]], "positions": [[3.252694, 0.0, 1.009537], [10.517872, 1.4955, 1.009537], [12.882005, 0.0, 1.023494], [5.616828, 1.4955, 1.023494], [8.109452, 0.0, 1.232845], [15.374629, 1.4955, 1.232845], [9.82617, 0.0, 3.419399], [2.560992, 1.4955, 3.419399], [5.053616, 0.0, 3.62875], [12.318794, 1.4955, 3.62875], [14.682927, 0.0, 3.642707], [7.417749, 1.4955, 3.642707], [4.960752, 0.0, 0.027913], [12.22593, 1.4955, 0.027913], [12.974869, 0.0, 4.62433], [5.709691, 1.4955, 4.62433], [14.533651, 0.0, 1.791114], [7.268473, 1.4955, 1.791114], [3.401971, 0.0, 2.86113], [10.667148, 1.4955, 2.86113]]}, "structure_after_relaxing_A": {"symbols": ["O", "O", "O", "O", "O", "O", "O", "O", "O", "O", "O", "O", "In", "Al", "Al", "Al", "Al", "Ga", "Al", "Ga"], "cell": [[14.530355, 0.0, 0.0], [0.0, 2.991, 0.0], [3.404081, 0.0, 4.660407]], "positions": [[3.042443, 0.0, 1.104364], [10.61311, 1.4955, 0.914269], [12.905021, 0.0, 0.961747], [5.672587, 1.4955, 1.233736], [8.266591, 0.0, 1.182026], [15.247288, 1.4955, 1.276289], [9.987332, 0.0, 3.341553], [2.529562, 1.4955, 3.422521], [4.847597, 0.0, 3.765814], [12.453543, 1.4955, 3.650127], [14.714747, 0.0, 3.602959], [7.212406, 1.4955, 3.629939], [4.940891, 0.0, 0.018848], [12.263735, 1.4955, -0.045247], [13.094316, 0.0, 4.613816], [5.518239, 1.4955, 4.69674], [14.476781, 0.0, 1.800038], [7.38522, 1.4955, 1.78258], [3.306508, 0.0, 2.893806], [10.866447, 1.4955, 2.758142]]}}], "superlattice": {"thicknesses_A": {"β-Al₀.₇₅Ga₁.₂₅O₃": 13.9, "β-Al₁.₂₅In₀.₂₅Ga₀.₅O₃": 14.0}, "atoms_held": [1, 4, 7, 10, 13, 16, 19, 22, 25, 28, 31, 34, 37, 40, 43, 46, 49, 52, 55, 58, 61, 64, 67, 70, 73, 76, 79, 82, 85, 88, 91, 94, 97, 100, 103, 106, 109, 112, 115, 118], "structure_before_relaxing_A": {"symbols": ["O", "O", "O", "O", "O", "O", "O", "O", "O", "O", "O", "O", "O", "O", "O", "O", "O", "O", "O", "O", "O", "O", "O", "O", "O", "O", "O", "O", "O", "O", "O", "O", "O", "O", "O", "O", "Al", "Al", "Al", "Al", "Al", "Al", "Al", "Al", "Al", "Ga", "Ga", "Ga", "Ga", "Ga", "Ga", "Ga", "Ga", "Ga", "Ga", "Ga", "Ga", "Ga", "Ga", "Ga", "O", "O", "O", "O", "O", "O", "O", "O", "O", "O", "O", "O", "O", "O", "O", "O", "O", "O", "O", "O", "O", "O", "O", "O", "O", "O", "O", "O", "O", "O", "O", "O", "O", "O", "O", "O", "In", "In", "In", "Al", "Al", "Al", "Al", "Al", "Al", "Al", "Al", "Al", "Al", "Al", "Al", "Ga", "Ga", "Ga", "Al", "Al", "Al", "Ga", "Ga", "Ga"], "cell": [[14.530355, 0.0, 0.0], [0.0, 2.991, 0.0], [5.883451, 0.0, 27.866517]], "positions": [[3.30967, 0.0, 0.994753], [6.710191, 0.0, 5.623185], [10.110712, 0.0, 10.251617], [10.526318, 1.4955, 0.982603], [13.926839, 1.4955, 5.611035], [2.797005, 1.4955, 10.239467], [12.834397, 0.0, 0.978918], [1.704563, 0.0, 5.60735], [5.105084, 0.0, 10.235782], [5.634833, 1.4955, 0.960119], [9.035354, 1.4955, 5.588551], [12.435875, 1.4955, 10.216983], [8.169045, 0.0, 1.182758], [11.569566, 0.0, 5.81119], [14.970087, 0.0, 10.439622], [0.830631, 1.4955, 1.227506], [4.231152, 1.4955, 5.855938], [7.631673, 1.4955, 10.48437], [9.8053, 0.0, 3.434029], [13.205821, 0.0, 8.062461], [16.606342, 0.0, 12.690893], [2.484956, 1.4955, 3.448202], [5.885477, 1.4955, 8.076634], [9.285998, 1.4955, 12.705066], [5.045554, 0.0, 3.590169], [8.446075, 0.0, 8.218601], [11.846596, 0.0, 12.847033], [12.34493, 1.4955, 3.650314], [15.745451, 1.4955, 8.278746], [4.615617, 1.4955, 12.907178], [14.651813, 0.0, 3.663766], [3.521979, 0.0, 8.292198], [6.9225, 0.0, 12.92063], [7.463234, 1.4955, 3.630323], [10.863755, 1.4955, 8.258755], [14.264276, 1.4955, 12.887187], [4.983233, 0.0, 0.006579], [8.383754, 0.0, 4.635011], [11.784275, 0.0, 9.263443], [12.187072, 1.4955, 0.017286], [1.057238, 1.4955, 4.645718], [4.457759, 1.4955, 9.27415], [12.986384, 0.0, 4.624654], [16.386905, 0.0, 9.253086], [5.257071, 0.0, 13.881518], [5.713188, 1.4955, 4.613588], [9.113709, 1.4955, 9.24202], [12.51423, 1.4955, 13.870452], [14.468438, 0.0, 1.803399], [3.338604, 0.0, 6.431831], [6.739125, 0.0, 11.060263], [7.278857, 1.4955, 1.768512], [10.679378, 1.4955, 6.396944], [14.079899, 1.4955, 11.025376], [3.368653, 0.0, 2.856913], [6.769174, 0.0, 7.485345], [10.169695, 0.0, 12.113777], [10.691898, 1.4955, 2.849924], [14.092419, 1.4955, 7.478356], [2.962585, 1.4955, 12.106788], [13.244006, 0.0, 14.98966], [16.648087, 0.0, 19.650067], [5.521813, 0.0, 24.310474], [6.284318, 1.4955, 14.799565], [9.688399, 1.4955, 19.459972], [13.09248, 1.4955, 24.120379], [8.576229, 0.0, 14.847043], [11.98031, 0.0, 19.50745], [15.384391, 0.0, 24.167857], [15.87415, 1.4955, 15.119032], [4.747876, 1.4955, 19.779439], [8.151957, 1.4955, 24.439846], [3.937799, 0.0, 15.067322], [7.34188, 0.0, 19.727729], [10.745961, 0.0, 24.388136], [10.918496, 1.4955, 15.161585], [14.322577, 1.4955, 19.821992], [17.726658, 1.4955, 24.482399], [5.65854, 0.0, 17.226849], [9.062621, 0.0, 21.887256], [12.466702, 0.0, 26.547663], [12.731125, 1.4955, 17.307817], [16.135206, 1.4955, 21.968224], [19.539287, 1.4955, 26.628631], [15.04916, 0.0, 17.65111], [18.453241, 0.0, 22.311517], [7.326967, 0.0, 26.971924], [8.124751, 1.4955, 17.535423], [11.528832, 1.4955, 22.19583], [14.932913, 1.4955, 26.856237], [10.385955, 0.0, 17.488255], [13.790036, 0.0, 22.148662], [17.194117, 0.0, 26.809069], [17.413969, 1.4955, 17.515235], [6.287695, 1.4955, 22.175642], [9.691776, 1.4955, 26.836049], [15.142454, 0.0, 13.904144], [4.01618, 0.0, 18.564551], [7.420261, 0.0, 23.224958], [7.934943, 1.4955, 13.840049], [11.339024, 1.4955, 18.500456], [14.743105, 1.4955, 23.160863], [8.765524, 0.0, 18.499112], [12.169605, 0.0, 23.159519], [15.573686, 0.0, 27.819926], [15.719802, 1.4955, 18.582036], [19.123883, 1.4955, 23.242443], [2.114158, 1.4955, 0.036333], [10.147989, 0.0, 15.685334], [13.55207, 0.0, 20.345741], [16.956151, 0.0, 25.006148], [17.586783, 1.4955, 15.667876], [6.460509, 1.4955, 20.328283], [9.86459, 1.4955, 24.98869], [13.508071, 0.0, 16.779102], [16.912152, 0.0, 21.439509], [5.785878, 0.0, 26.099916], [6.537655, 1.4955, 16.643438], [9.941736, 1.4955, 21.303845], [13.345817, 1.4955, 25.964252]]}, "structure_after_relaxing_A": {"symbols": ["O", "O", "O", "O", "O", "O", "O", "O", "O", "O", "O", "O", "O", "O", "O", "O", "O", "O", "O", "O", "O", "O", "O", "O", "O", "O", "O", "O", "O", "O", "O", "O", "O", "O", "O", "O", "Al", "Al", "Al", "Al", "Al", "Al", "Al", "Al", "Al", "Ga", "Ga", "Ga", "Ga", "Ga", "Ga", "Ga", "Ga", "Ga", "Ga", "Ga", "Ga", "Ga", "Ga", "Ga", "O", "O", "O", "O", "O", "O", "O", "O", "O", "O", "O", "O", "O", "O", "O", "O", "O", "O", "O", "O", "O", "O", "O", "O", "O", "O", "O", "O", "O", "O", "O", "O", "O", "O", "O", "O", "In", "In", "In", "Al", "Al", "Al", "Al", "Al", "Al", "Al", "Al", "Al", "Al", "Al", "Al", "Ga", "Ga", "Ga", "Al", "Al", "Al", "Ga", "Ga", "Ga"], "cell": [[14.530355, 0.0, 0.0], [0.0, 2.991, 0.0], [5.883451, 0.0, 27.866517]], "positions": [[3.238332, 0.0, 0.945689], [6.710191, 0.0, 5.623185], [10.102072, 0.0, 10.241024], [10.536251, 1.4955, 0.941111], [13.926839, 1.4955, 5.611035], [2.806136, 1.4955, 10.193416], [12.853741, 0.0, 0.929926], [1.704563, 0.0, 5.60735], [5.088063, 0.0, 10.254818], [5.61512, 1.4955, 0.956726], [9.035354, 1.4955, 5.588551], [12.402264, 1.4955, 10.198716], [8.166053, 0.0, 1.155868], [11.569566, 0.0, 5.81119], [14.97587, 0.0, 10.455975], [0.876462, 1.4955, 1.212067], [4.231152, 1.4955, 5.855938], [7.617181, 1.4955, 10.46559], [9.801246, 0.0, 3.414935], [13.205821, 0.0, 8.062461], [16.827163, 0.0, 12.602047], [2.486683, 1.4955, 3.448572], [5.885477, 1.4955, 8.076634], [9.277772, 1.4955, 12.674892], [5.023685, 0.0, 3.573992], [8.446075, 0.0, 8.218601], [11.755317, 0.0, 12.938705], [12.331716, 1.4955, 3.643117], [15.745451, 1.4955, 8.278746], [4.739566, 1.4955, 12.907874], [14.646464, 0.0, 3.646897], [3.521979, 0.0, 8.292198], [6.990743, 0.0, 12.916404], [7.456569, 1.4955, 3.619867], [10.863755, 1.4955, 8.258755], [14.060613, 1.4955, 12.821275], [4.93734, 0.0, 0.016188], [8.383754, 0.0, 4.635011], [11.764596, 0.0, 9.238897], [12.202279, 1.4955, -0.043619], [1.057238, 1.4955, 4.645718], [4.456172, 1.4955, 9.243665], [12.982547, 0.0, 4.605018], [16.386905, 0.0, 9.253086], [5.350425, 0.0, 13.887666], [5.699522, 1.4955, 4.590708], [9.113709, 1.4955, 9.24202], [12.370824, 1.4955, 13.979967], [14.49538, 0.0, 1.76612], [3.338604, 0.0, 6.431831], [6.741631, 0.0, 11.0661], [7.275718, 1.4955, 1.749717], [10.679378, 1.4955, 6.396944], [14.042794, 1.4955, 10.97168], [3.343746, 0.0, 2.812104], [6.769174, 0.0, 7.485345], [10.151359, 0.0, 12.097168], [10.687719, 1.4955, 2.816573], [14.092419, 1.4955, 7.478356], [3.152169, 1.4955, 12.0147], [13.305727, 0.0, 15.037252], [16.648087, 0.0, 19.650067], [5.532139, 0.0, 24.320873], [6.268996, 1.4955, 14.846716], [9.688399, 1.4955, 19.459972], [13.08145, 1.4955, 24.168716], [8.553211, 0.0, 14.89755], [11.98031, 0.0, 19.50745], [15.398717, 0.0, 24.152658], [15.866454, 1.4955, 15.118398], [4.747876, 1.4955, 19.779439], [8.19729, 1.4955, 24.454435], [3.930627, 0.0, 15.099772], [7.34188, 0.0, 19.727729], [10.748205, 0.0, 24.36712], [10.871143, 1.4955, 15.193285], [14.322577, 1.4955, 19.821992], [17.736634, 1.4955, 24.498626], [5.667289, 0.0, 17.256121], [9.062621, 0.0, 21.887256], [12.251458, 0.0, 26.641539], [12.73568, 1.4955, 17.31509], [16.135206, 1.4955, 21.968224], [19.542886, 1.4955, 26.656544], [15.067533, 0.0, 17.669954], [18.453241, 0.0, 22.311517], [7.406707, 0.0, 26.899647], [8.142284, 1.4955, 17.540508], [11.528832, 1.4955, 22.19583], [14.811117, 1.4955, 26.861114], [10.392528, 0.0, 17.509451], [13.790036, 0.0, 22.148662], [17.124709, 0.0, 26.817189], [17.412178, 1.4955, 17.525465], [6.287695, 1.4955, 22.175642], [9.882003, 1.4955, 26.890025], [15.170723, 0.0, 13.877489], [4.01618, 0.0, 18.564551], [7.437215, 0.0, 23.249162], [7.918475, 1.4955, 13.901613], [11.339024, 1.4955, 18.500456], [14.744591, 1.4955, 23.18819], [8.770173, 0.0, 18.521058], [12.169605, 0.0, 23.159519], [15.475919, 0.0, 27.823029], [15.732969, 1.4955, 18.604011], [19.123883, 1.4955, 23.242443], [2.250726, 1.4955, -0.065447], [10.115629, 0.0, 15.729837], [13.55207, 0.0, 20.345741], [16.950278, 0.0, 25.00503], [17.569692, 1.4955, 15.682534], [6.460509, 1.4955, 20.328283], [9.913027, 1.4955, 25.028215], [13.531604, 0.0, 16.821538], [16.912152, 0.0, 21.439509], [5.800863, 0.0, 26.114508], [6.541504, 1.4955, 16.681105], [9.941736, 1.4955, 21.303845], [13.164802, 1.4955, 26.053109]]}}, "run_times": ["r²SCAN relaxation of a strained layer in the DFT code, 2 runs (20 atoms): 30 to 56 s each on 16 vCPUs (AMD EPYC, Intel Xeon).", "r²SCAN bands and permittivity of a strained layer in the DFT code, 2 runs (20 atoms): 38 to 48 s each on 16 vCPUs (AMD EPYC).", "r²SCAN, HSE06, dielectric-dependent hybrid and spin–orbit levels of a strained layer in the DFT code, 2 runs (20 atoms): 34 to 89 s each on 16 vCPUs (AMD EPYC).", "r²SCAN relaxation of the superlattice (120 atoms): 97 s on 16 vCPUs (Intel Xeon)."]}